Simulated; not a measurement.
{"formula": "CsSb(PO4)2", "space_group": "P-3", "property": "point defect", "of": {"defect": "interstitial O"}, "method": {"name": "r²SCAN supercell at one k-point, searched from several starting structures in PBEsol, corrected for its size, and set against HSE06's band edges", "program": "VASP 6.6.1, with our DFT code for the band edges and the permittivity, and pydefect 0.10.1 for the correction"}, "notes": ["Charges from +4 to −2 were calculated, in a supercell of 48 atoms whose images lie 9.7 Å apart. There, at one mean-value k-point, away from Γ, VASP relaxed 25 defect structures with PBEsol, and then, with r²SCAN, the best at each charge that the defect held. A relaxation stops, often at its first step in the second functional, once it is predicted to gain under 4 meV more in the first or 8 meV in the second, and that gain is counted. One that runs out of steps may have up to 50 meV left. The size correction (after Kumagai and Oba) uses a static permittivity of 6.0 to 6.7 by axis.", "Each charge's spin was chosen at a k-point that splits degenerate levels, and in PBEsol unless another came close there, so a higher one may be the true one. Only its likeliest places were calculated, so a lower one may have been missed. Only the nearest neighbours are listed, so longer bonds may be left out.", "The remaining notes are on the crystal's structure and ground state.", "The gap in r²SCAN is typically 20 to 30% too narrow, by our tests."], "caution": "Some of these results are doubtful; see the notes after them.", "values": {"stable_charges": null, "transition_levels": null, "formation_energy_with_fermi_level_at_valence_band_top_eV": null, "formation_energy_with_fermi_level_in_mid_gap_eV": null}, "structure": {"cell": {"a": 4.851, "c": 9.269}, "sites": [["Cs", "1a", 0, 0, 0], ["Sb", "1b", 0, 0, 0.5], ["P", "2d", "1/3", "2/3", 0.3123], ["O", "2d", "1/3", "2/3", 0.1528], ["O", "6g", 0.0551, 0.3498, 0.3745]], "relaxed_in": "r²SCAN", "starting_structure": "a measured one from the Crystallography Open Database"}, "ground_state": {"method": "r²SCAN", "program": "our DFT code", "energy_above_hull_meV_per_atom": 0, "magnetic_order": "none"}, "notes_on_the_results": {"notes": ["The band edges are HSE06's, by our DFT code, 5.2 eV apart. Aligned by the mean electrostatic potential, HSE06's valence-band top lies 0.84 eV below r²SCAN's, and its conduction-band bottom 0.40 eV above r²SCAN's, whose gap is 4.00 eV with the supercell's settings. These values leave out spin–orbit coupling, which hardly changes the ground state's gap. Unless it is said below, a deep level stays put while those edges move, so its depth changes by that edge's shift.", "The defect's levels aren't settled, since at a charge of +4 the whole cell rearranged. Started from the same rearrangement, the perfect supercell gains nothing that matters in PBEsol, so the rearrangement is the defect's own, and reaches too far for this cell.", "The study goes on without counting those runs of the defect, so none of the numbers below is settled. As the Fermi level rises through the gap, the defect's charge goes from +1 to 0, then −1, then −2. (+1/0) lies 2.00 eV above the valence-band top and 3.23 eV below the conduction-band bottom. (0/−1) isn't settled: it comes out 3.67 eV above the valence-band top and 1.57 eV below the conduction-band bottom, but would move towards the trapped hole's level by as much as that one is too deep. The crossing (0/−2) doesn't depend on that, and lies 3.98 eV above the valence-band top. (−1/−2) lies 4.28 eV above the valence-band top and 0.96 eV below the conduction-band bottom: its hole traps itself on a single O (one with 1 O neighbour). That comes from the closed shell's own orbital, counted from the band edge, which avoids the self-interaction that spreads such a carrier. This level moves with that edge, so HSE06's shift is no part of its depth.", "At a charge of −2, it has 1 O at 1.52 Å, and 2 O atoms have moved 0.9 to 1.0 Å off their sites. At a charge of 0, it has 1 O at 1.55 Å and 1 P at 1.74 Å. At a charge of +1, with one unpaired electron and 72% of the atoms' spin on one O, it has 1 O at 1.35 Å. At a charge of −1 the defect has the trapped hole. 71% of its orbital is on one O, with 22% on another O nearby. The first O's bond to O, of 1.52 Å, shortens by 0.15 Å.", "Formation energy, not settled: 3.42 eV with the Fermi level in mid-gap (1.42 eV at the valence-band top and 0.90 eV at the conduction-band bottom), under the conditions of growth that favour the defect most, with a chemical potential, counted from the element at 0 K, of −1.10 eV for O, in equilibrium with O₂ gas at 1000 K and 1 bar. Under the conditions that favour it least, it costs 0.76 eV more.", "At a charge of +1 the defect can capture an electron from the conduction-band bottom, which frees 3.23 eV. Its luminescence isn't settled, since its levels aren't, so these numbers are only for information. The atoms then move, by 6.1 amu^½ Å in mass-weighted distance, and give 1.54 eV to phonons, so the emission peaks at 1.69 eV. Of that relaxation, 0.47 eV is the correction for the cell's size, mostly for the ions' polarisation beyond it. The motion and its forces are only those within the cell. By the forces that set off that motion, the phonons' mean energy is 85 meV, and so the Huang–Rhys factor is 18. That makes the band 0.85 eV wide at half its height in the cold, and 0.89 eV at 300 K. The two states' parabolas cross 0.47 eV up, which is the classical barrier to capture without light. Any error in HSE06's gap passes into these energies.", "At a charge of +4 at least one starting structure didn't settle, or rearranged the whole cell, and is left out."], "on_the_method": {"known_error": "This sort of defect wasn't checked systematically, but donors' levels deeper than 0.1 eV were 0.4 eV from measured ones on average, and anion vacancies' 0.6 eV; formation energies were 0.5 eV off for Schottky and Frenkel pairs, nearly all in halides, and a like calculation of neutral oxygen vacancies was 0.8 eV off."}}, "run_times": {"this_property": ["Our DFT code, r²SCAN single point (12 atoms, 75 k-points): 6 s on 4 vCPUs (AMD EPYC).", "Our DFT code, HSE06 single point with band energies (12 atoms, 32 k-points, bands at 1 k-point): 22 s on 16 vCPUs (AMD EPYC).", "Our DFT code, r²SCAN single point with band energies (12 atoms, 144 k-points, bands at 4 k-points): 9 s on 4 vCPUs (AMD EPYC).", "Our DFT code, r²SCAN DFPT Γ-point phonons, permittivity and Born charges with their ground state (12 atoms, 75 k-points, further k-points of its own for the field's response): 21 s on 16 vCPUs (AMD EPYC).", "pydefect, finite-size charge corrections, 36 runs: 2 to 5 s each on 4 vCPUs (AMD EPYC), summing to 1.7 min.", "Its runs, timed or not, include those on the perfect crystal, and any on an element, but not those behind its hull of competing phases."]}}